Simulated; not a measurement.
{"formula": "B2O3", "space_group": "Cmc2_1", "property": "orbital make-up of the electronic states", "method": {"name": "r²SCAN, with Löwdin's projections of the states", "program": "our DFT code", "known_error": "In our tests on 61 crystals, our DFT code and VASP agreed within 0.05 eV on a centre and 1 point on a share nine times in ten, but another choice of orbitals often changes a share by 10 to 60% of itself, and typically moves a centre by 0.1 eV, or by 0.3 for an early metal's d and 0.7 for a metal's p."}, "notes": ["Our DFT code projects the states on free atoms' orbitals, made orthogonal by Löwdin's method, and our own script averages over energy, so counts and shares are approximate.", "A shell's centre is the mean energy of the middle 80% of its filled states, over all its element's atoms, and its marks are the means around their 10% and 90% points. Its count includes its share of the bonds, so a formally empty shell has one too.", "What a shell has below the lowest energy that is counted, as in the 2s bands of N, O and F, is left out, so its count can be short.", "Energies are from the valence-band top, and states are counted down to −12 eV. A shell may have gaps between its marks, so its centre is a mean and needn't be a level. Weight in a distant band can pull a mark far out, and the centre too.", "The shares of the highest filled and the lowest empty state are means over any states that are degenerate with them. Those within 0.3 eV can differ, since a flatter band nearby can outweigh that state.", "The remaining notes are on the crystal's structure and ground state.", "The measured crystal that matches it was made under high pressure, and may be only metastable at normal pressure.", "A real form can lie above another if it is made at high pressure or temperature. DFT can also misrank two forms, as r²SCAN puts rutile above anatase, and hcp Co above bcc.", "The gap in r²SCAN is typically 20 to 30% too narrow, by our tests."], "caution": "Some of these results are doubtful; see the notes after them.", "structure": {"cell": {"a": 7.809, "b": 4.617, "c": 4.132}, "sites": [["B", "8b", 0.1651, 0.1591, 0], ["O", "4a", 0, 0.2453, 0.9325], ["O", "8b", 0.2091, 0.1304, 0.3505]], "relaxed_in": "r²SCAN", "starting_structure": "a measured one from the Crystallography Open Database"}, "values": {"filled_shells": {"B 2p": {"electrons_per_atom": 1.1, "centre_eV": -6.21, "lower_mark_eV": -8.9, "upper_mark_eV": -3.0}, "O 2p": {"electrons_per_atom": 4.9, "centre_eV": -3.96, "lower_mark_eV": -8.8, "upper_mark_eV": -0.6}}, "shares_within_0.3_eV_of_the_valence_band_top_percent": {"O 2p": 96, "B 2p": 1, "the rest": 3}, "shares_within_0.3_eV_of_the_conduction_band_bottom_percent": {"B 2p": 11, "O 2p": 2, "the rest": 87}, "shares_of_the_highest_filled_state_percent": {"O 2p": 96, "B 2p": 1, "the rest": 3}, "shares_of_the_lowest_empty_state_percent": {"B 2p": 1, "O 2p": 1, "the rest": 98}}, "ground_state": {"method": "r²SCAN", "program": "our DFT code", "energy_above_hull_meV_per_atom": 11, "magnetic_order": "none"}, "notes_on_the_results": {"notes": ["The rest of the states lies in shells that aren't named, such as most elements' outer s, or in no orbital, as between the atoms. At the conduction-band bottom it is so large that the named shells are a poor description.", "The remaining notes are on the crystal's structure and ground state.", "The crystal lies 11 meV per atom above another structure of this formula, a measured one (COD 1510796) in space group P3_121."]}, "run_times": {"this_property": ["Our DFT code, r²SCAN single point with density of states (10 atoms, 294 k-points, 14×14×14 k-mesh for the density of states): 11 s on 16 vCPUs (AMD EPYC)."]}}